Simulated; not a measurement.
{"formula": "HfZr3Cu4", "space_group": "Cm", "property": "orbital make-up of the electronic states", "method": {"name": "r²SCAN, with Löwdin's projections of the states", "program": "our DFT code", "known_error": "In our tests on 61 crystals, our DFT code and VASP agreed within 0.05 eV on a centre and 1 point on a share nine times in ten, but another choice of orbitals often changes a share by 10 to 60% of itself, and typically moves a centre by 0.1 eV, or by 0.3 for an early metal's d and 0.7 for a metal's p."}, "notes": ["Our DFT code projects the states on free atoms' orbitals, made orthogonal by Löwdin's method, and our own script averages over energy, so counts and shares are approximate.", "A shell's centre is the mean energy of the middle 80% of its filled states, over all its element's atoms, and its marks are the means around their 10% and 90% points. Its count includes its share of the bonds, so a formally empty shell has one too.", "Energies are from the Fermi level, and states are counted down to −12 eV, or −17 for Hf 5d and Zr 4d. A shell may have gaps between its marks, so its centre is a mean and needn't be a level. Weight in a distant band can pull a mark far out, and the centre too.", "Densities of states are of both spins, and are converged to about 5%, except beside narrow peaks and in dips. Those at the Fermi level are averaged over about 0.1 eV, so beside a steep edge they take in its tail.", "The rest of the states lies in shells that aren't named, such as most elements' outer s, or in no orbital, as between the atoms. Most metals' empty p shells aren't projected on, so their neighbours' counts and shares take in part of that weight.", "These states are calculated without spin–orbit coupling, which would split Hf 5d."], "structure": {"cell": {"a": 6.582, "b": 8.206, "c": 5.236, "beta": 103.09}, "sites": [["Hf", "2a", 0, 0, 0], ["Zr", "2a", 0.4975, 0, 0.028], ["Zr", "4b", 0.1366, 0.2776, 0.6107], ["Cu", "2a", 0.3059, 0, 0.4691], ["Cu", "2a", 0.8938, 0, 0.4584], ["Cu", "4b", 0.2868, 0.2505, 0.166]], "relaxed_in": "r²SCAN", "starting_structure": "a calculated one, made by putting other elements into a structure from the Materials Project or the Crystallography Open Database and relaxing it with the learned potential PET-OMat"}, "values": {"filled_shells": {"Hf 5d": {"electrons_per_atom": 3.2, "centre_eV": -2.01, "lower_mark_eV": -4.7, "upper_mark_eV": -0.3}, "Zr 4d": {"electrons_per_atom": 3.2, "centre_eV": -1.87, "lower_mark_eV": -4.5, "upper_mark_eV": -0.3}, "Cu 3d": {"electrons_per_atom": 9.6, "centre_eV": -3.66, "lower_mark_eV": -4.4, "upper_mark_eV": -2.8}}, "states_at_the_fermi_level_per_eV_per_atom": 0.86, "mean_states_per_eV_per_atom_in_ranges_from_the_fermi_level": {"−1.5 to 0 eV": 0.81, "−0.3 to 0 eV": 0.77, "0 to 0.3 eV": 0.97, "0 to 1.5 eV": 0.83}, "shares_at_the_fermi_level_percent": {"Zr 4d": 56, "Hf 5d": 19, "Cu 3d": 9, "the rest": 16}, "states_at_the_fermi_level_per_eV_per_atom_of_its_element": {"Hf 5d": 1.3, "Zr 4d": 1.28, "Cu 3d": 0.16}}, "ground_state": {"method": "r²SCAN", "program": "our DFT code", "energy_above_hull_meV_per_atom": 30, "magnetic_order": "none"}, "notes_on_the_results": {"notes": ["Within 1.5 eV of the Fermi level the density of states, per eV and atom and averaged over about 0.1 eV, is highest (1.05) at −0.35 eV. It stays above half of that from −1.58 to +1.48 eV, which reaches beyond those 1.5 eV. Within 1.5 eV of the Fermi level it is lowest (0.52) at the upper end of that range."]}, "run_times": {"this_property": ["Our DFT code, r²SCAN single point with density of states (8 atoms, 7×7×7 k-mesh, 13×13×13 k-mesh for the density of states): 45 s on 16 vCPUs (AMD EPYC)."]}}